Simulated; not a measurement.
{"formula": "TiV3Se8", "space_group": "R-3m", "property": "orbital make-up of the electronic states", "method": {"name": "r²SCAN+rVV10, with Löwdin's projections of the states", "program": "our DFT code", "known_error": "In our tests on 61 crystals, our DFT code and VASP agreed within 0.05 eV on a centre and 1 point on a share nine times in ten, but another choice of orbitals often changes a share by 10 to 60% of itself, and typically moves a centre by 0.1 eV, or by 0.3 for an early metal's d and 0.7 for a metal's p."}, "notes": ["Our DFT code projects the states on free atoms' orbitals, made orthogonal by Löwdin's method, and our own script averages over energy, so counts and shares are approximate.", "A shell's centre is the mean energy of the middle 80% of its filled states, over all its element's atoms, and its marks are the means around their 10% and 90% points. Its count includes its share of the bonds, so a formally empty shell has one too.", "Energies are from the Fermi level, and states are counted down to −17 eV. A shell may have gaps between its marks, so its centre is a mean and needn't be a level. Weight in a distant band can pull a mark far out, and the centre too.", "Densities of states are of both spins, and are converged to about 5%, except beside narrow peaks and in dips. Those at the Fermi level are averaged over about 0.1 eV, so beside a steep edge they take in its tail.", "The rest of the states lies in shells that aren't named, such as most elements' outer s, or in no orbital, as between the atoms. Most metals' empty p shells aren't projected on, so their neighbours' counts and shares take in part of that weight.", "These states are calculated without spin–orbit coupling, which would split Se 4p.", "The remaining notes are on the crystal's structure and ground state.", "Without a U, r²SCAN+rVV10 can turn an insulating sulfide or selenide with moments into a metal, as r²SCAN did GaV₄S₈ in our tests, though most such metals had no gap in HSE06 either.", "r²SCAN+rVV10 can give a metal moments that are too large, or that the real one lacks, and can choose the wrong order."], "caution": "The crystal's structure or ground state is in some doubt; see the notes after the results.", "values": {"filled_shells": {"Ti 3d": {"electrons_per_atom": 2.7, "centre_eV": -2.72, "lower_mark_eV": null, "upper_mark_eV": -0.8}, "V 3d": {"electrons_per_atom": 3.8, "centre_eV": -2.25, "lower_mark_eV": -5.4, "upper_mark_eV": -0.3}, "Se 4p": {"electrons_per_atom": 4.4, "centre_eV": -2.96, "lower_mark_eV": -4.8, "upper_mark_eV": -1.1}}, "states_at_the_fermi_level_per_eV_per_atom": 0.22, "mean_states_per_eV_per_atom_in_ranges_from_the_fermi_level": {"−1.5 to 0 eV": 0.56, "−0.3 to 0 eV": 0.43, "0 to 0.3 eV": 0.26, "0 to 1.5 eV": 0.56}, "shares_at_the_fermi_level_percent": {"V 3d": 53, "Se 4p": 40, "Ti 3d": 5, "the rest": 3}, "states_at_the_fermi_level_per_eV_per_atom_of_its_element": {"Ti 3d": 0.13, "V 3d": 0.46, "Se 4p": 0.13}}, "structure": {"cell": {"a": 6.841, "c": 18.95}, "sites": [["Ti", "3a", 0, 0, 0], ["V", "9e", 0.5, 0, 0], ["Se", "6c", 0, 0, 0.2529], ["Se", "18h", 0.1653, 0.8347, 0.5846]], "relaxed_in": "r²SCAN+rVV10", "starting_structure": "a calculated one from the Alexandria database"}, "ground_state": {"method": "r²SCAN+rVV10", "program": "our DFT code", "energy_above_hull_meV_per_atom": 16, "magnetic_order": "ferromagnetic", "kind_of_order_is_decided_in_this_method": false}, "notes_on_the_results": {"notes": ["Part of Ti 3d lies far down, among the s bands, which pull its lower mark down to −7.2 eV, so that isn't given as a value.", "Within 1.5 eV of the Fermi level the density of states, per eV and atom and averaged over about 0.1 eV, is highest (1.12) at +0.60 eV. It stays above half of that from +0.38 to +0.93 eV. Within 1.5 eV of the Fermi level it is lowest (0.21) at +0.05 eV.", "The remaining notes are on the crystal's structure and ground state.", "The magnetic order is undecided, since the lowest states are too close to rank with confidence."]}, "run_times": {"this_property": ["Our DFT code, r²SCAN+rVV10 single point with density of states (12 atoms, 7×7×7 k-mesh, 12×12×12 k-mesh for the density of states, spin-polarised): 67 s on 16 vCPUs (AMD EPYC)."]}}